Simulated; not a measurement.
{"formula": "LuAlO3", "space_group": "Imma", "property": "surface energy and band edges", "of": {"face": "(1 2 1)", "termination": "2 O, with O at 0.74 Å beneath it as cut"}, "method": {"name": "r²SCAN on a slab, with HSE06 for the band edges that are marked so", "program": "dft", "known_error": "In our tests on ten faces, ionisation energies were on average 0.4 eV off in HSE06 and 0.8 in r²SCAN, and up to 1.1 and 1.7 too low (MgO), and seven faces' affinities 0.3 and 0.4 eV off on average, and up to 0.9 and 1.2; the surface energy is untested."}, "notes": ["The band edges are the crystal's own, and leave out the face's states in the gap.", "The cut breaks 10.5 Al–O (1.87 to 1.92 Å) and 10.5 Lu–O (2.27 to 2.66 Å) bonds per nm², for the two new faces together.", "The slab is bare and stoichiometric. A learned potential (PET-OMat) chose its cut and starting positions, from which r²SCAN relaxed it, with its middle held. A reconstruction may have been missed.", "The remaining notes are on the crystal's structure and ground state.", "The gap in r²SCAN is typically 20 to 30% too narrow, by our tests."], "caution": "The crystal's structure or ground state is in some doubt; see the notes after the results.", "values": {"surface_energy_J_per_m2": 1.5, "ionisation_energy_eV": 7.13, "electron_affinity_eV": 1.92, "ionisation_energy_hse06_eV": 7.83, "electron_affinity_hse06_eV": 1.54, "gap_at_face_eV": 4.51, "filled_surface_states_above_valence_top_eV": 0.39, "empty_surface_states_below_conduction_bottom_eV": 0.31, "tensile_surface_stress_averaged_over_directions_N_per_m": 2.6, "outer_atoms_move_out_from_slab_middle_A": {"O": -0.11}}, "structure": {"cell": {"a": 5.167, "b": 7.413, "c": 5.179}, "sites": [["Lu", "4e", 0, 0.25, 0.48], ["Al", "4a", 0, 0, 0], ["O", "4e", 0, 0.25, 0.8997], ["O", "8g", 0.25, 0.0557, 0.25]], "relaxed_in": "r²SCAN", "starting_structure": "a guess, made by putting other elements into another crystal's structure, and relaxing or resizing it with learned potentials", "slab": {"atoms": 60, "thickness_A": 15.6, "surface_cell": {"a": 5.21, "b": 7.32, "gamma": 90.1}}}, "ground_state": {"method": "r²SCAN", "program": "dft", "energy_above_hull_meV_per_atom": 57, "magnetic_order": "none"}, "notes_on_the_results": {"notes": ["The remaining notes are on the crystal's structure and ground state.", "Another structure of this formula, one from the Materials Project in space group Pnma, lies 50 meV per atom below the crystal."]}, "run_times": {"this_property": ["The learned potential PET-OMat, first guess at the structure, which DFT may not use (10 atoms): 10 s on 4 vCPUs (AMD EPYC).", "The learned potential PET-OMat, screening and relaxations of candidate slabs, 4 runs (at most 128 atoms): from 71 s (1 face) to 5.8 min (12 faces) on 16 vCPUs, summing to 12 min.", "r²SCAN relaxation in a fixed cell, 6 runs (cell with vacuum): from 15 s (40 atoms, 12 k-points, 5 steps) to 2.9 min (100 atoms, 4 k-points, 7 steps) on 16 vCPUs, summing to 8.4 min.", "r²SCAN single point, 19 runs: from 14 s (20 atoms, 88 k-points) to 16 min (100 atoms, 66 k-points, cell with vacuum) on 16 vCPUs, summing to 53 min.", "r²SCAN single point, 6 runs: from 11 s (10 atoms, 132 k-points) to 34 s (10 atoms, 120 k-points) on 4 vCPUs (Intel Xeon), summing to 2.0 min.", "r²SCAN single point with band energies, 3 runs (cell with vacuum): from 45 s (60 atoms, 12 k-points, bands at 29 k-points) to 4.4 min (160 atoms, 8 k-points, bands at 18 k-points) on 16 vCPUs (AMD EPYC), summing to 8.4 min.", "r²SCAN single point with band energies, 2 runs (10 atoms, bands at 1 k-point): 6 s (48 k-points) and 10 s (4×4×4 k-mesh) on 4 vCPUs (Intel Xeon).", "HSE06 single point with band energies (10 atoms, 48 k-points, bands at 1 k-point): 12 s on 16 vCPUs (Intel Xeon).", "HSE06 single point, 3 runs (cell with vacuum): from 44 s (40 atoms, 6 k-points) to 3.6 min (100 atoms, 4 k-points) on 16 vCPUs, summing to 7.1 min.", "Together these used 24 vCPU-hours.", "These runs were for 6 cuts of its faces together."]}}